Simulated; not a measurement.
{"formula": "DySb", "space_group": "Fm-3m", "property": "Seebeck coefficient against doping and temperature", "of": {"carriers": "electrons"}, "method": {"name": "Boltzmann equation at a constant relaxation time, on HSE06's bands without spin–orbit coupling, as our own script fitted them to its levels and r²SCAN's", "program": "Our DFT code and BoltzTraP2 26.3.1", "known_error": "In our tests on five undoped semimetals at 300 K, it had the wrong sign in two, and missed the measured coefficients by 8 to 79 μV/K, while it gave another, Fe₂VAl, a false gap of about 1 eV. In later tests with our DFT code on ScAs and WSi₂, whose bands overlap by over 1 eV, it had the right signs, and missed their small coefficients by up to 7 μV/K. Our only test on a doped crystal whose bands overlap by over 0.1 eV in r²SCAN was Cu₃SbSe₄, which is really a semiconductor, and there it missed measured coefficients by up to 370 μV/K. Those tests were with spin–orbit coupling."}, "notes": ["Each mass is that of one parabolic band with as many electrons and the same conductivity or Seebeck coefficient. Those are of the electrons alone, and count the undoped crystal's own among them.", "While one sign of carrier conducts, the coefficient depends on how the relaxation time changes with energy, and not on its length. The second set of values has scattering in proportion to the density of states, which in doped crystals missed measurements by more, nearly always falling short, and sometimes had the wrong sign. Among undoped semimetals it had the measured sign in CoSi, NbP, NbAs, TaAs and ScAs, but on r²SCAN's bands not in Fe₂VAl.", "Doping only moves the Fermi level in the static crystal's bands, which is crude at 10²¹ per cm³. Phonon drag and polarons are left out, and whether the crystal can be so doped or so heated isn't calculated.", "The remaining notes are on the crystal's structure and ground state.", "Dy is calculated as trivalent, with its 4f electrons held in the core, so their moment and levels are left out. Its PAW file is pslibrary's, regenerated with an added f projector that was set by agreement with VASP.", "The ground state's values with spin–orbit coupling are our DFT code's without it, plus the changes that VASP finds in r²SCAN, since our DFT code can't add it with our PAW files that hold 4f electrons in the core."], "caution": "Some of these results are doubtful; see the notes after them.", "structure": {"cell": {"a": 6.157}, "sites": [["Dy", "4a", 0, 0, 0], ["Sb", "4b", 0.5, 0.5, 0.5]], "relaxed_in": "r²SCAN+rVV10", "starting_structure": "a measured one from the Crystallography Open Database"}, "values": {"net_doping_per_cm3": [1e+18, 1e+19, 1e+20, 1e+21], "seebeck_coefficient_microvolt_per_K": {"300 K": [-4, -4, -5, -8], "600 K": [-9, -9, -10, -16], "900 K": [-12, -12, -14, -24]}, "seebeck_coefficient_with_scattering_by_density_of_states_microvolt_per_K": {"300 K": [-1, -1, -2, -2], "600 K": [-3, -3, -3, -4], "900 K": [-4, -4, -4, -5]}, "conductivity_over_relaxation_time_1e18_per_ohm_m_s": {"300 K": [120, 120, 120, 150], "600 K": [120, 120, 120, 150], "900 K": [120, 120, 120, 150]}, "undoped_seebeck_coefficient_microvolt_per_K": {"300 K": -4, "600 K": -9, "900 K": -12}, "undoped_seebeck_coefficient_with_scattering_by_density_of_states_microvolt_per_K": {"300 K": -1, "600 K": -3, "900 K": -4}, "undoped_conductivity_over_relaxation_time_1e18_per_ohm_m_s": {"300 K": 120, "600 K": 120, "900 K": 120}, "undoped_carriers_of_each_sign_per_cm3": {"300 K": 4.3e+20, "600 K": 4.4e+20, "900 K": 4.6e+20}, "fermi_level_above_the_conduction_band_bottom_eV": {"300 K": [0.42, 0.42, 0.45, 0.69], "600 K": [0.42, 0.42, 0.45, 0.69], "900 K": [0.42, 0.42, 0.44, 0.68]}, "conductivity_mass_in_electron_masses": {"300 K": [0.19, 0.19, 0.2, 0.25], "600 K": [0.2, 0.2, 0.2, 0.26], "900 K": [0.2, 0.21, 0.21, 0.26]}, "seebeck_mass_in_electron_masses": {"300 K": [0.46, 0.46, 0.47, 0.55], "600 K": [0.47, 0.47, 0.48, 0.56], "900 K": [0.48, 0.48, 0.49, 0.57]}, "highest_power_factor_over_relaxation_time_1e10_W_per_m_K2_s": {"300 K": 0.96, "600 K": 3.8, "900 K": 8.5}, "doping_at_that_power_factor_per_cm3": {"300 K": 1e+21, "600 K": 1e+21, "900 K": 1e+21}, "seebeck_coefficient_at_that_power_factor_microvolt_per_K": {"300 K": -8, "600 K": -16, "900 K": -24}, "overlap_of_these_bands_eV": 1.06}, "ground_state": {"method": "r²SCAN+rVV10", "program": "our DFT code", "energy_above_hull_meV_per_atom": 0, "magnetic_order_without_4f_moments": "none"}, "notes_on_the_results": {"notes": ["The bands are r²SCAN's, corrected by a fit to HSE06's own levels at 58 k-points. Near the edges the fit misses a point that is left out of it by about 1 meV, on average.", "The bands have an overlap of 1.06 eV, against an overlap of 1.06 eV in r²SCAN. A narrow gap or an overlap can change much with the method, and these results with it. The 4f electrons of Dy are held in the core. That leaves out their moments, which would scatter the carriers, and their levels, which may lie in the gap and trap them.", "Within 0.3 eV of their bottom, the conduction bands have minima at X (3 valleys). Valleys with a barrier of under 15 meV between them count as one.", "These bands leave out spin–orbit coupling, which our DFT code can't give with the PAW files that we made to hold 4f in the core. It would change the coefficient wherever it splits or moves a band's edge. In VASP's r²SCAN, the bands have an overlap of 1.32 eV with it, and an overlap of 1.04 eV without.", "BoltzTraP2 interpolated the bands from 589 k-points that symmetry leaves distinct, and misses further points in and around the overlap by about 2 meV.", "If the real crystal has a gap, even HSE06 may leave it too narrow or closed, since the structure was relaxed without one, which can move the bonds that set it.", "The undoped crystal's own electrons and holes change the coefficient by 10 μV/K or more up to 10²⁰ per cm³ at 300 K, up to 10²¹ at 600 K and up to 10²¹ at 900 K, and the second set's often at heavier doping and lower temperature too. Those values hang on the overlap, and on giving electrons and holes the same relaxation time.", "The undoped values hang on the overlap, and the coefficient above all on the assumption that electrons and holes have the same relaxation time.", "The highest power factor is sought among the dopings of 10¹⁷ to 10²¹ per cm³ that give the coefficient the carriers' own sign, and leave the Fermi level within 0.5 eV of the overlap. At 300, 600 and 900 K it is still rising at one of those limits. At 300, 600 and 900 K its coefficient is under 100 μV/K in size, so the carriers' own conduction of heat would leave a poor thermoelectric."]}, "run_times": {"this_property": ["Our DFT code, r²SCAN single point, 2 runs (2 atoms): 5 s (6×6×6 k-mesh) and 9 s (15×15×15 k-mesh) on 4 vCPUs (Intel Xeon).", "Our DFT code, r²SCAN single point with band energies, 7 runs (2 atoms): from 5 s (1,024 k-points, bands at 15 k-points) to 15 s (1,024 k-points, bands at 245 k-points) on 4 vCPUs (Intel Xeon), summing to 56 s.", "Gaussian-process model of a hybrid's correction to the bands, 3 runs: 1 s each on 4 vCPUs (AMD EPYC), summing to 3 s.", "Our DFT code, HSE06 single point with band energies, 2 runs (2 atoms, 5×5×5 k-mesh, light settings): 43 s (bands at 20 k-points) and 46 s (bands at 28 k-points) on 16 vCPUs (AMD EPYC).", "BoltzTraP2, band interpolation and Boltzmann transport (2 atoms, 6 bands, 589 irreducible k-points): 28 s on 4 vCPUs (AMD EPYC).", "BoltzTraP2, band interpolation and search for valleys (2 atoms, 6 bands, 589 irreducible k-points): 30 s on 4 vCPUs (AMD EPYC).", "Together these used 32 vCPU-minutes."]}}